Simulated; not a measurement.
{"formula": "Ca2Rh4AuSb3", "space_group": "P-4m2", "property": "orbital make-up of the electronic states", "method": {"name": "r²SCAN, with Löwdin's projections of the states", "program": "our DFT code", "known_error": "In our tests on 61 crystals, our DFT code and VASP agreed within 0.05 eV on a centre and 1 point on a share nine times in ten, but another choice of orbitals often changes a share by 10 to 60% of itself, and typically moves a centre by 0.1 eV, or by 0.3 for an early metal's d and 0.7 for a metal's p."}, "notes": ["Our DFT code projects the states on free atoms' orbitals, made orthogonal by Löwdin's method, and our own script averages over energy, so counts and shares are approximate.", "A shell's centre is the mean energy of the middle 80% of its filled states, over all its element's atoms, and its marks are the means around their 10% and 90% points. Its count includes its share of the bonds, so a formally empty shell has one too.", "Energies are from the Fermi level, and states are counted down to −12 eV, or −17 for Sb 5s and Sb 5p. A shell may have gaps between its marks, so its centre is a mean and needn't be a level. Weight in a distant band can pull a mark far out, and the centre too.", "Densities of states are of both spins, and are converged to about 5%, except beside narrow peaks and in dips. Those at the Fermi level are averaged over about 0.1 eV, so beside a steep edge they take in its tail.", "The rest of the states lies in shells that aren't named, such as most elements' outer s, or in no orbital, as between the atoms. Most metals' empty p shells aren't projected on, so their neighbours' counts and shares take in part of that weight.", "The empty d shell of Ca is projected on for the shares, and not for the counts.", "The d shell of Ca is wide enough to take in part of the neighbours' states, so its weight at the Fermi level can be too high.", "These states are calculated without spin–orbit coupling, which would split Au 5d and Sb 5p."], "values": {"filled_shells": {"Rh 4d": {"electrons_per_atom": 8.6, "centre_eV": -2.51, "lower_mark_eV": -4.8, "upper_mark_eV": -1.0}, "Au 5d": {"electrons_per_atom": 9.7, "centre_eV": -4.68, "lower_mark_eV": -5.7, "upper_mark_eV": -2.0}, "Sb 5s": {"electrons_per_atom": 1.6, "centre_eV": -10.29, "lower_mark_eV": -11.0, "upper_mark_eV": -5.5}, "Sb 5p": {"electrons_per_atom": 3.5, "centre_eV": -3.95, "lower_mark_eV": -5.7, "upper_mark_eV": -0.9}}, "states_at_the_fermi_level_per_eV_per_atom": 0.57, "mean_states_per_eV_per_atom_in_ranges_from_the_fermi_level": {"−1.5 to 0 eV": 0.71, "−0.3 to 0 eV": 0.59, "0 to 0.3 eV": 0.51, "0 to 1.5 eV": 0.5}, "shares_at_the_fermi_level_percent": {"Rh 4d": 44, "Sb 5p": 28, "Ca 3d": 12, "Au 5d": 3, "Sb 5s": 2, "the rest": 10}, "states_at_the_fermi_level_per_eV_per_atom_of_its_element": {"Ca 3d": 0.34, "Rh 4d": 0.63, "Au 5d": 0.19, "Sb 5s": 0.043, "Sb 5p": 0.53}}, "structure": {"cell": {"a": 4.327, "c": 11.038}, "sites": [["Ca", "2g", 0, 0.5, 0.2621], ["Rh", "1a", 0, 0, 0], ["Rh", "1b", 0.5, 0.5, 0], ["Rh", "2g", 0, 0.5, 0.6399], ["Au", "1c", 0.5, 0.5, 0.5], ["Sb", "1d", 0, 0, 0.5], ["Sb", "2g", 0, 0.5, 0.8674]], "relaxed_in": "r²SCAN", "starting_structure": "a calculated one from the Alexandria database"}, "ground_state": {"method": "r²SCAN", "program": "our DFT code", "energy_above_hull_meV_per_atom": 76, "magnetic_order": "none"}, "notes_on_the_results": {"notes": ["Within 1.5 eV of the Fermi level the density of states, per eV and atom and averaged over about 0.1 eV, is highest (1.43) at −1.40 eV. It stays above half of that from −2.38 to −0.98 eV, which reaches beyond those 1.5 eV. Within 1.5 eV of the Fermi level it is lowest (0.35) at the upper end of that range."]}, "run_times": {"this_property": ["Our DFT code, r²SCAN single point with density of states, 2 runs (10 atoms, 256 k-points, 1,350-point k-mesh for the density of states): 32 to 34 s each on 16 vCPUs (AMD EPYC).", "Of these, the runs added for the analysis of the shells (methods run: r²SCAN) used 9.1 vCPU-minutes.", "Of these, the runs added for the analysis of the Fermi level (methods run: r²SCAN) used 8.5 vCPU-minutes.", "A calculation may also rest on runs that weren't added for it."]}}